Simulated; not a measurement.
{"formula": "Rb2KMg3H9", "space_group": "R-3m", "property": "refractive index and optical absorption", "method": {"name": "r²SCAN by independent particles, moved to HSE06's gap, without excitons, local fields, phonons or spin–orbit coupling", "program": "dft", "known_error": "In our tests on 54 crystals with direct gaps over 1.2 eV, it missed the refractive index measured below the gap by 3% on average, while Abbe numbers were about a quarter too high, and absorption near the edge was often only half the measured."}, "notes": ["The onsets share the error of HSE06's gap. In our tests on 150 semiconductors to which it gave 1 to 4 eV, HSE06 missed the measured gap by 0.3 eV on average, and was up to about 1 eV too narrow in ionic ones.", "Coordinates of k are in the reciprocal axes of the conventional cell.", "The remaining notes are on the crystal's structure and ground state.", "The gap in r²SCAN is typically 20 to 30% too narrow, by our tests."], "values": {"refractive_index_at_long_wavelengths": 1.73, "electronic_permittivity": 2.99, "refractive_index_at_589_nm": 1.77, "refractive_index_at_589_nm_by_polarisation": {"across c": 1.76, "along c": 1.79}, "birefringence_at_long_wavelengths": 0.018, "birefringence_at_589_nm": 0.021, "abbe_number": 25, "onset_of_direct_absorption_at_1_per_μm_eV": 4.9, "onset_above_band_gap_eV": 0.97, "onset_of_direct_absorption_at_10_per_μm_eV": 5.59, "direct_absorption_at_589_nm_per_μm": 0, "efficiency_of_an_ideal_solar_cell_0.5_μm_thick_by_direct_absorption_percent": 0.0}, "structure": {"cell": {"a": 5.912, "c": 21.936}, "sites": [["Rb", "6c", 0, 0, 0.2146], ["K", "3a", 0, 0, 0], ["Mg", "3b", 0, 0, 0.5], ["Mg", "6c", 0, 0, 0.3786], ["H", "9e", 0.5, 0, 0], ["H", "18h", 0.1442, 0.8558, 0.5592]], "relaxed_in": "r²SCAN", "starting_structure": "a calculated one, made by putting other elements into a structure from the Materials Project or the Crystallography Open Database and relaxing it with the learned potential PET-OMat"}, "ground_state": {"method": "r²SCAN", "program": "dft", "energy_above_hull_meV_per_atom": 14, "magnetic_order": "none"}, "notes_on_the_results": {"notes": ["Every transition is moved up by 0.45 eV, which makes the least direct gap 4.59 eV, as in HSE06. The band gap in HSE06 is 3.93 eV, and without phonons nothing is absorbed between the two.", "The transition across r²SCAN's least direct gap, at the zone-boundary point k = (0.5, 0, 0.5), is forbidden or nearly so: its Kane energy 2|p|²/m is under 0.01 eV. The first transition at that point whose mean Kane energy is 1 eV or more lies 0.98 eV higher.", "Direct absorption that is under 1 per μm, but can still matter in a thick piece, begins at the least direct gap of 4.59 eV.", "Some polarisation reaches 1 per μm at 4.76 eV, and at 5.32 eV all of them do, a spread of 0.56 eV. By axis, it is first reached at 4.76 eV across c and 5.32 eV along c.", "Up to 12 eV, the mean ε₂, smoothed by 0.1 eV, has a peak of 8.7 at 7.2 eV."]}, "run_times": {"this_property": ["HSE06 single point with band energies (15 atoms, 25 k-points, bands at 3 k-points): 8 s on 16 vCPUs (AMD EPYC).", "r²SCAN single point with independent-particle optics (15 atoms, 108 k-points, 80 bands, k·p interpolation between the k-points): 62 s on 4 vCPUs (Intel Xeon).", "r²SCAN single point with independent-particle optics (15 atoms, 108 k-points, 1 k-point for the optics, 27 empty bands): 19 s on 4 vCPUs (Intel Xeon).", "Together these used 7.5 vCPU-minutes."]}}